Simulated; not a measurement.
{"formula": "RbBi5Te8", "space_group": "C2/m", "property": "point defect", "of": {"defect": "Te vacancy", "site": ["Te", "4i", 0.0724, 0, 0.6706]}, "method": {"name": "DD-RSH-CAM supercell at one k-point, with the atoms held where r²SCAN+rVV10 left them after a search in PBEsol, and corrected for its size", "program": "VASP 6.6.1, with our DFT code for the band gap and the permittivities, and pydefect 0.10.1 for the correction", "known_error": "Seven anion vacancies' levels were 0.2 eV from measured ones on average."}, "notes": ["The remaining notes are on the crystal's structure and ground state.", "The ground state's two gaps alone don't show whether spin–orbit coupling has inverted the bands.", "Without spin–orbit coupling, the gap in r²SCAN+rVV10 of a compound of Pb, Bi or Po can be far wider than the real one, as it is in PbTe and Bi₂Te₃.", "With spin–orbit coupling a gap in r²SCAN+rVV10 is usually too narrow, unless the bands are inverted, so it needn't be nearer the real one than the gap without."], "caution": "Some of these results are doubtful; see the notes after them.", "structure": {"cell": {"a": 22.764, "b": 4.426, "c": 10.767, "beta": 103.05}, "sites": [["Rb", "2a", 0, 0, 0], ["Bi", "2d", 0, 0.5, 0.5], ["Bi", "4i", 0.1543, 0, 0.4658], ["Bi", "4i", 0.2032, 0, 0.8471], ["Te", "4i", 0.0724, 0, 0.6706], ["Te", "4i", 0.2666, 0, 0.3453], ["Te", "4i", 0.3369, 0, 0.9917], ["Te", "4i", 0.4176, 0, 0.6983]], "relaxed_in": "r²SCAN+rVV10", "starting_structure": "a guess, made by putting other elements into a known structure and scaling its cell"}, "values": {"host_band_gap_eV": 1.13, "stable_charges": [2, 0], "further_charges_may_be_stable": true, "transition_levels": [{"charges": "+2/0", "above_valence_band_eV": 0.7, "below_conduction_band_eV": 0.42}]}, "ground_state": {"method": "r²SCAN+rVV10", "program": "our DFT code", "energy_above_hull_meV_per_atom": 34, "magnetic_order": "none"}, "notes_on_the_results": {"notes": ["Charges from +2 to 0 were calculated, in a supercell of 56 atoms whose images lie 13.2 Å apart. There, at one mean-value k-point, away from Γ, VASP relaxed nine defect structures with PBEsol, and then, with r²SCAN+rVV10, the best at each charge that the defect held. A relaxation stops, often at its first step in the second functional, once it is predicted to gain under 4 meV more in the first or 8 meV in the second, and that gain is counted. One that runs out of steps may have up to 50 meV left. The size correction (after Kumagai and Oba) uses a static permittivity taken as 48 to 68 by axis. In our DFT code's perturbation theory with r²SCAN a polar vibration is too near zero in frequency to fix the permittivity, and that vibration is taken as real and very soft. Of three sites it is on the one that is lowest at a charge of +2, by 0.02 and 0.22 eV in PBEsol. Its other charges were started only there, and on another site its levels may differ. Of the four sites that Te has, only three were calculated.", "VASP then ran DD-RSH-CAM on three of the defect's structures and on the perfect cell, with the atoms held. Those are the states that were stable in r²SCAN or might become so, and the hybrid hasn't tested any other charge. The valence-band top is the perfect cell's highest level, moved by r²SCAN's step from its k-point to the true top, and the gap of 1.1 eV is DD-RSH-CAM's by our DFT code. These values leave out spin–orbit coupling, which narrows the ground state's gap by 0.54 eV. DD-RSH-CAM's share of exact exchange falls from 100% at short range to 6% at long range, which is the inverse of the crystal's electronic permittivity, and is half way between at 0.4 Å.", "As the Fermi level rises through the gap, the defect's charge goes from +2 to 0. (+2/0) lies 0.70 eV above the valence-band top and 0.42 eV below the conduction-band bottom. It takes more than one electron at once (negative U), and there the charge +1 lies 0.14 eV higher. No negative state was found to be stable in the gap.", "Counting from the valence-band top, the study from r²SCAN+rVV10's energies, in HSE06's gap of 1.2 eV, has (+2/0) at 0.66 eV. That puts (+2/0) 0.51 eV below HSE06's conduction-band bottom.", "At a charge of +2, its 4 nearest Bi (at first 3.10 to 3.19 Å away) move by up to 0.2 Å outwards and 0.1 Å inwards. At a charge of 0, its 4 nearest Bi (at first 3.10 to 3.19 Å away) move by 0.1 to 0.3 Å inwards.", "No run was made at a negative charge, since the search stops where PBEsol shows no level of the defect's own for more electrons, so such a state isn't ruled out."]}, "run_times": {"this_property": ["Our DFT code, r²SCAN DFPT permittivity and Born charges with their ground state (14 atoms, 60 k-points, 160-point k-mesh for the density and further k-points of its own for the field's response): 8.6 min on 16 vCPUs (Intel Xeon).", "Our DFT code, RPA@r²SCAN dielectric matrix at one q-point with its ground state (14 atoms, 3 k-points, 2,204 empty bands, 100 eV screening cutoff): 2.9 min on 16 vCPUs (Intel Xeon).", "Our DFT code, DD-RSH-CAM single point (14 atoms, 36 k-points): 3.1 min on 32 vCPUs (Intel Xeon).", "Our DFT code, DD-RSH-CAM's screened stand-in single point with band energies (14 atoms, 36 k-points, bands at 7 k-points): 5.0 min on 32 vCPUs (Intel Xeon).", "Our DFT code, r²SCAN single point (14 atoms, 25 k-points): 14 s on 4 vCPUs (Intel Xeon).", "Our DFT code, r²SCAN single point (14 atoms, 96 k-points): 15 s on 16 vCPUs (Intel Xeon).", "Our DFT code, r²SCAN single point with band energies, 3 runs (14 atoms, 25 k-points): from 12 s (bands at 30 k-points) to 25 s (bands at 61 k-points) on 16 vCPUs, summing to 51 s.", "Our DFT code, r²SCAN single point with band energies (14 atoms, 60 k-points, bands at 4 k-points): 25 s on 4 vCPUs (Intel Xeon).", "Our DFT code, HSE06 single point with band energies (14 atoms, 36 k-points, bands at 7 k-points): 4.2 min on 32 vCPUs (Intel Xeon).", "Our DFT code, r²SCAN DFPT Γ-point phonons, permittivity and Born charges with their ground state (14 atoms, 60 k-points, 160-point k-mesh for the density and further k-points of its own for the field's response): 11 min on 16 vCPUs (Intel Xeon).", "Our DFT code, r²SCAN DFPT Γ-point phonons with their ground state (14 atoms, 192 k-points): 5.5 min on 16 vCPUs (Intel Xeon).", "pydefect, finite-size charge corrections, 10 runs: 2 to 3 s each on 4 vCPUs, summing to 25 s.", "Its runs, timed or not, include those on the perfect crystal, and the semilocal search for the defect's structures."]}}